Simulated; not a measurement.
{"formula": "SbP5", "space_group": "Cm", "property": "second-order optical susceptibility", "method": {"name": "r²SCAN perturbation theory to third order, for the electrons at low frequency with the ions held, on the structure from r²SCAN+rVV10", "program": "The DFT code, with our own scripts for the figures over directions", "known_error": "In our tests on CdTe, ZnGeP₂, GaAs and ZnO, whose gaps in r²SCAN are under 1.5 eV, the largest entries were 1.2, 1.2, 1.35 and 3.2 times those measured with infrared light (ZnO's by Zu et al., arXiv:2304.14532), and a smaller entry was far rougher."}, "notes": ["The response has local fields but no excitons, and keeps r²SCAN's own gap, which is about 0.7 eV on its k-mesh, though a mesh can miss the band edges.", "d is half of χ⁽²⁾, in Voigt's notation with x along a, y along b and z normal to both. Symmetry, and Kleinman's at low frequency, gives the entries that aren't listed, and all change sign in the inverted crystal.", "A powder's d is Kurtz and Perry's root mean square over orientations, which ignores phase matching. The largest d is a size, without its sign.", "The values leave out spin–orbit coupling.", "The remaining notes are on the crystal's structure and ground state.", "Without spin–orbit coupling, a narrow gap in r²SCAN+rVV10 of a compound of Sb, Te, Hg or Tl can be too wide as well as too narrow."], "structure": {"cell": {"a": 14.8, "b": 3.424, "c": 6.006, "beta": 113.41}, "sites": [["Sb", "2a", 0, 0, 0], ["P", "2a", 0.0287, 0, 0.5974], ["P", "2a", 0.32, 0, 0.1158], ["P", "2a", 0.3652, 0, 0.8025], ["P", "2a", 0.633, 0, 0.6382], ["P", "2a", 0.7139, 0, 0.0394]], "relaxed_in": "r²SCAN+rVV10", "starting_structure": "a calculated one from the Alexandria database"}, "values": {"powder_d_pm_per_V": 282, "largest_d_with_pump_and_harmonic_polarised_alike_pm_per_V": 622, "light_polarised_for_that_d": "at θ = 17° from z and φ = 180° from x", "d_pm_per_V": {"d33": -559, "d11": 142, "d13": 140, "d31": -72.6, "d12": -27.5, "d32": -25.8}, "refractive_indices_for_light_polarised": {"at θ = 21° from z and φ = 0° from x": 3.186, "along b": 3.529, "at θ = 69° from z and φ = 180° from x": 3.687}, "miller_ratio_pm_per_V": 0.208}, "ground_state": {"method": "r²SCAN+rVV10", "program": "dft", "energy_above_hull_meV_per_atom": 100, "magnetic_order": "none"}, "notes_on_the_results": {"notes": ["Miller's ratio is the powder's d over the cube of the mean linear susceptibility. The run bounds its own numerical error at 0.38 pm/V in an entry of d."]}, "run_times": {"this_property": ["r²SCAN DFPT Raman tensors and χ⁽²⁾ with their ground state (6 atoms, 196 k-points, 3,240-point k-mesh for the density and further k-points of its own for the field's response): 9.1 min on 16 vCPUs (Intel Xeon)."]}}